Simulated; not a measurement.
{"formula": "SrAg2NiF6", "space_group": "P2_1/c", "property": "lattice thermal conductivity", "of": {"temperature_K": 300}, "method": {"name": "harmonic phonons by finite displacements in r²SCAN+U", "program": "Our DFT code for the forces and phonopy 4.13 for the interpolation, with our own scripts for the force constants and sums", "known_error": "In our tests of r²SCAN, 11 of 136 crystals with a measured structure had an imaginary mode, and in 7 crystals whose lowest mode was at 20i to 73i cm⁻¹, VASP's lay within 9 cm⁻¹ of it."}, "notes": ["Wavevectors q are in the reciprocal axes of the conventional cell.", "The remaining notes are on the crystal's structure and ground state.", "In our tests on five chlorides and bromides, the gap in r²SCAN with a U was up to 1.5 eV too narrow. We have tested no fluoride, whose gap may be several eV too narrow.", "r²SCAN+U can choose the wrong magnetic order, or give one to a crystal that really has none."], "caution": "The crystal's structure or ground state is in some doubt; see the notes after the results.", "structure": {"cell": {"a": 5.79, "b": 5.989, "c": 10.022, "beta": 123.95}, "sites": [["Ag", "4e", 0.2725, 0.059, 0.7518], ["Sr", "2a", 0, 0, 0], ["Ni", "2d", 0.5, 0, 0.5], ["F", "4e", 0.1535, 0.0567, 0.277], ["F", "4e", 0.2845, 0.6786, 0.0626], ["F", "4e", 0.4025, 0.2217, 0.072]], "relaxed_in": "r²SCAN+U (U = 2.4 eV on Ni)", "starting_structure": "a calculated one from the Alexandria database"}, "values": {"conductivity_W_per_m_K": null}, "ground_state": {"method": "r²SCAN+U", "program": "our DFT code", "energy_above_hull_meV_per_atom": 62, "magnetic_order": "ferromagnetic", "kind_of_order_is_decided_in_this_method": false}, "notes_on_the_results": {"notes": ["No conductivity was calculated, since the Boltzmann equation needs every phonon to be real.", "There are imaginary modes at 1 of the 8 wavevectors that were calculated. The lowest calculated mode is 16i cm⁻¹ at q = (1/2, 0, 0). It has 41% of its kinetic energy on Ag, 34% on F and 25% on Sr. F moves furthest. So the crystal would probably distort at 0 K, unless zero-point motion prevents it. Heat can make such a structure stable, which harmonic phonons can't show.", "The remaining notes are on the crystal's structure and ground state.", "The magnetic order is undecided, since the lowest states are too close to rank with confidence."]}, "run_times": {"this_property": ["Our DFT code, r²SCAN+U single point, 145 runs (spin-polarised): from 11 s (20 atoms, 64 k-points) to 2.9 min (40 atoms, 32 k-points) on 16 vCPUs, summing to 2.9 h.", "Our DFT code, PBEsol+U single point (20 atoms, 36 k-points, spin-polarised): 33 s on 4 vCPUs (Intel Xeon).", "Our DFT code, PBEsol+U single point (20 atoms, 140 k-points, spin-polarised): 25 s on 16 vCPUs (Intel Xeon).", "Our DFT code, PBEsol+U relaxation (20 atoms, 36 k-points, spin-polarised, 5 steps): 12 s on 16 vCPUs (Intel Xeon).", "Our DFT code, PBEsol+U single point with band energies, 2 runs (20 atoms, 140 k-points, spin-polarised): 17 s (bands at 97 k-points) and 17 s (bands at 20 k-points) on 16 vCPUs.", "Our DFT code, PBEsol+U DFPT permittivity and Born charges with their ground state (20 atoms, 60 k-points, further k-points of its own for the field's response, spin-polarised): 61 s on 16 vCPUs (AMD EPYC).", "phonopy, phonon spectrum and thermal properties from given force constants (20 atoms): 5 s on 4 vCPUs (AMD EPYC).", "phonopy, phonon density of states from given force constants (20 atoms): 2 s on 4 vCPUs (AMD EPYC).", "Together these used 48 vCPU-hours."]}}